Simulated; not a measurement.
{"formula": "CsRb3O2", "space_group": "Pn-3m", "property": "effective masses", "method": {"name": "r²SCAN+rVV10 without spin–orbit coupling or phonons, as the bare bands' conductivity masses, averaged over each edge's carriers at 300 K", "program": "The DFT code and BoltzTraP2 26.3.1", "known_error": "We have no test on bands as narrow as its holes', whose masses depend strongly on the functional, and whose real carriers often hop as small polarons, while in our tests the electrons' masses of 12 semiconductors were 8% off HSE06's."}, "notes": ["The distance to the next band is the least at one k-point, among the states within 0.1 eV of the edge.", "The remaining notes are on the crystal's structure and ground state.", "The gap in r²SCAN+rVV10 is typically 20 to 30% too narrow, by our tests."], "structure": {"origin_choice": 2, "cell": {"a": 6.806}, "sites": [["Cs", "2a", 0.25, 0.25, 0.25], ["Rb", "6d", 0.25, 0.75, 0.75], ["O", "4b", 0, 0, 0]], "relaxed_in": "r²SCAN+rVV10", "starting_structure": "a calculated one from the Alexandria database"}, "values": {"electron_mass_mₑ": 0.37, "electron_density_of_states_mass_mₑ": 0.37, "effective_density_of_conduction_states_at_300_K_per_cm3": 5.5e+18, "conduction_bottom_at": "Γ", "distance_to_the_next_conduction_band_eV": 0.71, "hole_mass_mₑ": 3.4, "hole_density_of_states_mass_mₑ": 6.2, "effective_density_of_valence_states_at_300_K_per_cm3": 3.9e+20, "valence_top_at": "Γ", "distance_to_the_next_valence_band_eV": 0.0}, "ground_state": {"method": "r²SCAN+rVV10", "program": "dft", "energy_above_hull_meV_per_atom": 25, "magnetic_order": "none"}, "notes_on_the_results": {"notes": ["Three bands meet at the valence top, to within 5 meV."]}, "run_times": {"this_property": ["r²SCAN+rVV10 single point with band energies, 3 runs (12 atoms, 32 k-points): from 10 s (bands at 19 k-points) to 20 s (bands at 38 k-points) on 4 vCPUs (Intel Xeon), summing to 42 s.", "r²SCAN+rVV10 single point with band energies, 3 runs (12 atoms, 32 k-points): from 8 s (bands at 85 k-points) to 18 s (bands at 320 k-points) on 16 vCPUs (Intel Xeon), summing to 41 s.", "BoltzTraP2, band interpolation and Boltzmann transport (12 atoms, 10 bands, 124 irreducible k-points): 6 s on 4 vCPUs (AMD EPYC).", "Together these used 14 vCPU-minutes."]}}